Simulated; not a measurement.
{"formula": "Co2Ge3Te3", "space_group": "R-3", "property": "effective masses", "method": {"name": "r²SCAN without spin–orbit coupling or phonons, as the bare bands' conductivity masses, averaged over each edge's carriers at 300 K", "program": "The DFT code and BoltzTraP2 26.3.1", "known_error": "We have no test on the edges of a gap that may lie between d levels, whose masses depend strongly on the functional."}, "notes": ["A carrier's mass is the harmonic mean over directions.", "The distance to the next band is the least at one k-point, among the states within 0.1 eV of the edge.", "Spin–orbit coupling on its heavy atoms can change the masses markedly.", "Coordinates of k are in the reciprocal axes of the conventional cell."], "caution": "The crystal's structure or ground state is in some doubt; see the notes after the results.", "values": {"electron_mass_mₑ": 1.6, "electron_masses_by_direction_mₑ": {"in the ab plane": 1.5, "along c": 1.6}, "electron_density_of_states_mass_mₑ": 5.9, "effective_density_of_conduction_states_at_300_K_per_cm3": 3.6e+20, "conduction_bottom_at": "near k = (0.36, −0.19, 0.58)", "distance_to_the_next_conduction_band_eV": 0.0, "hole_mass_mₑ": 0.23, "hole_density_of_states_mass_mₑ": 0.21, "effective_density_of_valence_states_at_300_K_per_cm3": 2.5e+18, "valence_top_at": "Γ", "distance_to_the_next_valence_band_eV": 0.53}, "structure": {"cell": {"a": 12.328, "c": 15.104}, "sites": [["Co", "6c", 0, 0, 0.2444], ["Co", "18f", 0.0013, 0.499, 0.2472], ["Ge", "18f", 0.0052, 0.8407, 0.1609], ["Ge", "18f", 0.0509, 0.782, 0.4488], ["Te", "18f", 0.018, 0.1791, 0.3344], ["Te", "18f", 0.0545, 0.601, 0.6014]], "relaxed_in": "r²SCAN", "starting_structure": "a calculated one from the Materials Project"}, "ground_state": {"method": "r²SCAN", "program": "dft", "energy_above_hull_meV_per_atom": 0, "magnetic_order": "none"}, "notes_on_the_results": {"notes": ["The remaining notes are on the crystal's structure and ground state.", "Without spin–orbit coupling, a narrow gap in r²SCAN of a compound of Sb, Te, Hg or Tl can be too wide as well as too narrow."]}, "run_times": {"this_property": ["r²SCAN single point with band energies, 7 runs (32 atoms, 32 k-points): from 15 s (bands at 1 k-point) to 3.2 min (bands at 151 k-points) on 16 vCPUs (AMD EPYC), summing to 11 min.", "BoltzTraP2, band interpolation and Boltzmann transport (32 atoms, 12 bands, 455 irreducible k-points): 13 s on 4 vCPUs (AMD EPYC).", "Together these used 2.9 vCPU-hours."]}}